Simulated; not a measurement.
{"formula": "Y12Co6Ga", "space_group": "Im-3", "property": "magnetocrystalline anisotropy and orbital moments", "method": {"name": "r²SCAN with spin–orbit coupling, by second variation with a local stand-in for r²SCAN's exchange–correlation kernel in the spins' response", "program": "dft", "known_error": "We haven't tested its orbital moments against measurements."}, "notes": ["Orbital moments are means over a site's atoms, within atomic spheres, in second variation, and positive where parallel to the atom's spin.", "The finest k-mesh has 125 points, with 243 empty bands and a smearing of 0.1 eV.", "The remaining notes are on the crystal's structure and ground state.", "r²SCAN puts the magnetic metals Cr, Fe and Co too low in energy beside many of their compounds, so one that has been made can seem unstable, most of all where that element is among its competing phases.", "r²SCAN can give a metal moments that are too large, or that the real one lacks, and can choose the wrong order."], "values": {"anisotropy_constant_MJ_per_m3": null, "orbital_moments_μB": {"spins along a": {"Y": -0.004, "Co": 0.046}}}, "structure": {"cell": {"a": 9.683}, "sites": [["Y", "24g", 0, 0.1907, 0.2998], ["Co", "12e", 0.1118, 0, 0.5], ["Ga", "2a", 0, 0, 0]], "relaxed_in": "r²SCAN", "starting_structure": "a calculated one from the Alexandria database"}, "ground_state": {"method": "r²SCAN", "program": "dft", "energy_above_hull_meV_per_atom": 29, "magnetic_order": "ferrimagnetic"}, "notes_on_the_results": {"notes": ["Spin–orbit coupling is added to the collinear state by second variation. In r²SCAN the spin moments within atomic spheres are Y −0.13, Co 1.02 μB.", "The crystal and its order are cubic, so to second order in the coupling no direction is favoured. The fourth-order constant that is left isn't calculated. In a metal it is usually some hundredths of a MJ/m³, but can be much more where an atom has a large orbital moment."]}, "run_times": {"this_property": ["r²SCAN single point with force-theorem magnetic anisotropy (19 atoms, 5×5×5 k-mesh, spin-polarised): 51 s on 16 vCPUs (AMD EPYC)."]}}